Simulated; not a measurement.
{"formula": "CsPuTe2", "space_group": "R-3m", "property": "magnetic ground state among collinear orders", "method": {"name": "r²SCAN+rVV10", "program": "dft", "known_error": "On compounds of Ce, Yb and the actinides in our tests, it told rightly whether a magnet has a net moment or is an antiferromagnet in 29 of 41, and gave moments to 30 of 43 that have no magnetic order."}, "notes": ["The moments are spins alone, and a site's is that within a sphere whose radius is about 0.4 of its atom's shortest bond.", "The values with spin–orbit coupling rest on a further run, with no atom moved and the spins started along c. All the others leave it out. A small change in an actinide's spin doesn't show that the coupling matters little.", "A partly filled 5f shell has several states in r²SCAN, and a calculation can end in one that is up to 0.1 eV per atom above the lowest, with another gap and another ranking of the magnetic orders.", "The moments on plutonium are the spins alone, without the orbital moment, which opposes the spin and is usually as large or larger. The real moments on plutonium, and their order, may be quite different, or they may vanish. With five 5f electrons plutonium's real moment is about 1 μB at most, and with six it is zero, so a larger spin here doesn't mean a larger real moment."], "caution": "Some of these results are doubtful; see the notes after them.", "values": {"magnetic_order": "ferromagnetic", "kind_of_order_is_decided_in_this_method": false, "net_moment_μB_per_formula_unit": 5.0, "magnetisation_T": 0.36, "site_moments_μB": {"Pu": 4.97, "Te": -0.08}, "with_spin_orbit": {"sizes_of_spin_moments_μB": {"Pu": 4.79}, "net_spin_moment_μB_per_formula_unit": 4.86}, "without_it_on_the_same_k_points": {"sizes_of_spin_moments_μB": {"Pu": 4.97}, "net_spin_moment_μB_per_formula_unit": 5.0}, "list_of_orders_from_another_structure_or_filling": [{"order": "spins opposed in none of the Pu–Pu pairs at 4.61 Å and all at 9.18 Å", "energy_meV_per_magnetic_atom": -0.7}, {"order": "parallel spins", "energy_meV_per_magnetic_atom": 0}, {"order": "spins opposed in all of the Pu–Pu pairs at 4.61 Å and none at 9.18 Å", "energy_meV_per_magnetic_atom": 6.7}, {"order": "spins opposed in all of the Pu–Pu pairs at 4.61 Å and all at 9.18 Å", "energy_meV_per_magnetic_atom": 7.2}]}, "structure": {"cell": {"a": 4.636, "c": 26.362}, "sites": [["Cs", "3a", 0, 0, 0], ["Pu", "3b", 0, 0, 0.5], ["Te", "6c", 0, 0, 0.2309]], "relaxed_in": "r²SCAN+rVV10", "starting_structure": "a calculated one from the Alexandria database"}, "ground_state": {"method": "r²SCAN+rVV10", "program": "dft", "energy_above_hull_meV_per_atom": 0}, "notes_on_the_results": {"notes": ["By their coarse meshes of k-points, the list's energies can be several meV off.", "The runs in the list of orders had another structure, spin state or filling of the orbitals than the ground state, so their energies don't measure the coupling of its spins.", "The magnetic order is undecided, since the lowest states are too close to rank with confidence. One of them has opposed spins and no net moment, and the values are for another.", "No state is clearly lower than this one, of those found from 13 collinear starts. The list's distances and energies, per Pu, are from rougher runs with fewer k-points, on one structure close to the final one. With the two compared states relaxed and with the full k-points, the best other state lies 0.2 meV per Pu lower. That is so slight that parallel spins are shown by convention. The list leaves out further states, from +12.6 up.", "Parallel spins gain 92 meV per Pu on leaving the crystal's symmetry, under which the electrons share a degenerate level's orbitals equally. That comes from filling some of those orbitals rather than others, together with the distortion, and mostly from the filling if the atoms hardly move.", "Spin–orbit coupling, which the search of orders leaves out, splits an f shell's levels by itself, so the real crystal may gain nothing by distorting.", "A distortion to a lower symmetry strains the crystal by up to 1.2%, which is averaged out in the structure that is given.", "In r²SCAN+rVV10, a gap as narrow as this crystal's is often half the real one, or less."]}}